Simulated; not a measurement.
{"formula": "Cs2AgF4", "space_group": "Cmce", "property": "relaxed structure and ground state", "method": {"name": "SCAN", "program": "VASP 6.6.1", "in_general": "The crystal is relaxed with density functional theory in VASP, a plane-wave PAW code, using SCAN, a meta-GGA functional, with spin. DFT starts from a learned potential's guess (PET-MAD or PET-OMat) where that lies near the starting structure, and from the starting structure too where the guess goes far. A few collinear magnetic orders are tried wherever a moment survives, and the relaxation keeps the starting symmetry unless such an order lowers it. All this is at 0 K, for perfectly ordered crystals, without zero-point energy, spin–orbit coupling, a Hubbard U or long-range dispersion forces. VASP gives the energies, forces and stresses, and our own optimiser moves the atoms and the cell, with the stress corrected for the finite cutoff.", "caveats": ["An early structure has it in I4/mmm. This is the accepted orthorhombic one, with long and short Ag–F bonds in each layer."]}, "structure": {"cell": {"a": 14.245, "b": 6.429, "c": 6.427}, "sites": [["Cs", "8d", 0.3569, 0, 0], ["Ag", "4a", 0, 0, 0], ["F", "8d", 0.1493, 0, 0], ["F", "8f", 0, 0.2304, 0.2305]], "relaxed_in": "SCAN", "starting_structure": "a calculated one from the Materials Project", "before_relaxation": {"space_group": "Cmce", "cell": {"a": 14.291, "b": 6.435, "c": 6.434}, "sites": [["Cs", "8d", 0.3566, 0, 0], ["Ag", "4a", 0, 0, 0], ["F", "8d", 0.1494, 0, 0], ["F", "8f", 0, 0.2325, 0.2307]]}}, "values": {"volume_Å3_per_atom": 21.02, "density_g_per_cm3": 5.07, "formation_energy_eV_per_atom": -2.346, "band_gap_eV": 0.96, "least_direct_gap_eV": 1.47, "magnetic_order": "ferromagnetic", "net_spin_moment_μB_per_formula_unit": 1.0, "largest_atomic_spin_moment_μB": 0.58}, "notes_on_the_results": {"notes": ["Relaxed Cs₂AgF₄: space group Cmce, 14 atoms in the primitive cell, 21.02 Å³ per atom, 5.07 g/cm³", "Neighbours: Cs has 9 F at 2.96 to 3.22 Å. Ag has 6 F (2 at 2.09, 2 at 2.13 and 2 at 2.45 Å) [AgF₆ octahedron, uneven bonds]. F1 has 1 Ag at 2.13 Å and 5 Cs (1 at 2.96, 2 at 3.21 and 2 at 3.22 Å). F2 has 2 Ag at 2.09 and 2.45 Å (180° apart) and 4 Cs at 3.06 Å. The shortest Cs–Ag distance is 3.81 Å.", "DFT ends in this structure both from the starting structure and from a learned potential's guess.", "Formation energy: −2.346 eV per atom, from bcc Cs (space group Im-3m), fcc Ag (space group Fm-3m) and F₂ molecules.", "Magnetism: undecided, since the lowest states are too close to rank with confidence. One has opposed spins and no net moment, and the results here are for another, which is ferromagnetic, with a net moment of 1.00 μB per formula unit (μ₀M = 0.079 T). The pairs that F bridges at over 140° are Ag–F–Ag at 4.55 Å (180°). The moments within atomic spheres, whose radii are about 0.4 of each atom's shortest bond and so grow with it, are Ag 0.58, F1 0.10, F2 0.10 μB.", "This is the lowest state found from ten collinear starts. On the structure relaxed from parallel spins, rougher runs with fewer k-points give the states these energies in meV per Ag, by the share of Ag–Ag pairs that are opposed: parallel, 0; half at 4.55 Å and all at 7.81 Å, +2.3; none at 4.55 Å and half at 7.81 Å, +5.8; half at 4.55 Å and none at 7.81 Å, +5.9; all at 4.55 Å and none at 7.81 Å, +22. With the full k-points, and relaxed only where that promised a gain, the best other state (none at 4.55 Å and all at 7.81 Å) lies 0.1 meV per Ag higher. In the rougher runs, an opposed order at +5.9 meV per Ag has a gap in SCAN that is 0.18 eV wider than parallel spins'. The list leaves out further states, from +7.2 up.", "Band gap (SCAN): 0.96 eV, from the top of the valence bands at Γ in the majority spin to the bottom of the conduction bands at the zone-boundary point k = (1, 0, 0.5) in the other. The least direct gap within one spin is 1.47 eV, at a point near k = (0.07, 0.25, 0.16). Here k is in the reciprocal axes of the conventional cell."]}, "run_times": {"this_calculation": ["VASP, SCAN single point, 13 runs (light settings): from 3.0 min (14 atoms, 3×3×3 k-mesh, spin-polarised) to 20 min (28 atoms, 8 k-points, spin-polarised) on 4 vCPUs (AMD EPYC), summing to 2.1 h.", "VASP, SCAN single point, 8 runs (spin-polarised): from 4.5 min (14 atoms, 96 k-points) to 29 min (28 atoms, 45 k-points) on 16 vCPUs, summing to 2.2 h.", "The learned potential PET-OMat, finite-difference Hessian to precondition DFT's relaxation, 2 runs (14 atoms): 11 to 13 s each on 4 vCPUs (AMD EPYC).", "VASP, SCAN relaxation, 2 runs (14 atoms, spin-polarised): 6.2 min (16 k-points, 4 steps) and 12 min (36 k-points, 6 steps) on 16 vCPUs (AMD EPYC).", "VASP, SCAN single point with band energies (14 atoms, 96 k-points, bands at 147 k-points, spin-polarised): 28 min on 16 vCPUs (AMD EPYC).", "Together these used 56 vCPU-hours."]}}